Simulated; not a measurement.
{"material": "amorphous La₂Si₂O₇", "defect": "P in place of Si", "method": "These results are calculated by density functional theory, in the hybrid HSE06 unless a key names another functional. The film is modelled by 6 periodic cells, with no surface, which were chosen from 8 for a low energy, a wide gap and few dangling bonds. First the learned potential PET-MAD-S 1.6 quenched them from the melt at about 70 K/ps, with springs to keep hot anions from pairing. r²SCAN then aged each by keeping whichever of over 100 local disturbances lowered it, and r²SCAN+rVV10 relaxed it to zero stress. Plain r²SCAN then relaxed its atoms once more. Each site is a random Si atom of a cell. The film only relaxes about the defect, and isn't melted or annealed with it, so an impurity that was there during growth may be bonded otherwise. Our plane-wave PAW DFT code relaxed each charge at fixed volume and spin, first in r²SCAN (500 eV) from distorted starts and from the neighbouring charges' structures, and then in HSE06 (450 eV) from the best of those, at Γ. Spin–orbit coupling and zero-point motion are left out. Charged cells have Kumagai and Oba's correction, and vertical levels that of Gake et al., both in our own code, with the film's dielectric constants from perturbation theory in r²SCAN, at Γ in one to three of its cells.", "known_error": "In our tests, mostly on vacancies, H and main-group guests in oxides and nitrides, a site's thermodynamic level in HSE06 moved by 0.05 eV in VASP at the same structures (root mean square), by 0.2 in a cell four times as large, and by 0.2 with 60% more starts, which moved a mean of six sites by 0.1. Most hardly moved, and a few by 1 eV or more. Those starts moved HSE06's vertical levels by 0.4 eV, and formation energies in both HSE06 and r²SCAN by 0.2, apart from two sites in Si₃N₄. Where we compared them, HSE06's gaps of such cells lay from about 1.5 eV under measured ones (SiO₂ and AlN) to about 1 over (Nb₂O₅), so whether a level near an edge is in a real film's gap isn't settled.", "check_against_measurements": "In HSE06, eleven vertical levels in amorphous oxides were 0.9 eV from measured absorption, photoemission and detrapping energies (root mean square), which misses our bar of 0.6, though an absorption also has the attraction that these leave out. The error in a change was 1.2 eV, against 2.1 for predicting none. HSE06's thermodynamic levels in two silicate glasses failed against redox potentials in melts: under 80% of pairs were in order, and changes were worse than predicting none. A melt compensates each charge and these cells don't, and the errors follow the defect's charge, by about 1 eV for each unit.", "definitions": "A level is the Fermi level at which two relaxed charges are equal in energy, whatever barrier lies between them. A vertical level keeps the atoms of its first charge, and has no attraction between electron and hole. Each method's edges are its own highest filled and lowest empty levels of the same cell with nothing added. They can be tail states, and they and the film's own traps can lie on the miscoordinated atoms that a fast quench leaves. U is the level at which a charge gains an electron less that at which it loses one. It is given only at sites where every carrier is on or beside the defect, and the spin on the P changes in both steps with no bond between anions made or broken, so its mean needn't be the difference of the mean levels. A carrier counts as spread if under about half of it lies in a sphere of 15 atoms' volume. So small a cell can't hold a shallow, hydrogen-like state. A state with no unpaired electron is spin-restricted. Each method has its own state of each charge, which is the lowest that it found, except that one with a spread carrier has to be 0.7 eV lower to count, and one with a carrier trapped elsewhere 0.5 eV. Charges that weren't tried can be lower, as the film itself can trap further carriers. A bond is any contact within 0.45 Å of the covalent radii's sum that no third atom bridges at over 80°. Formation energies have the Fermi level at the method's own valence edge, and exchange atoms with black P and Si. They leave out what the glass itself gained, where undoing the defect shows a gain. If the P held all the change, its formal valence would be the charge plus 4. An atom's spin or share is that in its Voronoi cell.", "charges_tried": ["+1", "0", "−1"], "site": "5 of 6", "place_angstrom": [11.24, 5.53, 6.93], "bonds_of_the_Si_that_was_there_in_r2scan": "O at 1.61, O at 1.63, O at 1.63, O at 1.66 Å", "the_host_cells_atoms_by_number_of_bonds_in_r2scan": {"La": {"7": 4, "8": 13, "9": 3}, "O": {"2": 2, "3": 37, "4": 31}, "Si": {"4": 20}}, "structure_before_relaxing_made_from_the_r2scan_host": {"lattice_angstrom": [[11.786, 0.058, 0.11], [0.051, 11.281, -0.24], [0.107, -0.241, 11.636]], "positions_angstrom": {"La1": [4.78, 4.21, 3.66], "La2": [4.64, 8.33, 8.77], "La3": [4.33, 10.48, 3.99], "La4": [0.31, 7.92, 4.21], "La5": [5.18, 3.74, 9.41], "La6": [7.48, 11.22, 8.01], "La7": [5.59, -0.11, 11.48], "La8": [0.71, 4.44, 2.29], "La9": [8.58, 6.7, 8.09], "La10": [9.68, 0.58, 11.57], "La11": [11.52, 8.8, 8.54], "La12": [2.45, 5.19, 6.98], "La13": [11.77, 4.0, 9.86], "La14": [10.41, 7.96, 0.88], "La15": [6.3, 6.34, 0.72], "La16": [2.99, 0.35, 8.51], "La17": [12.07, 11.17, 2.31], "La18": [8.87, 5.41, 3.88], "La19": [8.49, 3.2, 6.7], "La20": [7.99, 10.57, 2.6], "O21": [4.79, 10.36, 1.65], "O22": [6.49, 4.02, 1.76], "O23": [2.78, 7.4, 10.29], "O24": [6.23, 8.9, 3.96], "O25": [8.56, 5.87, 1.37], "O26": [8.06, 9.65, 6.59], "O27": [0.55, 6.13, 5.84], "O28": [2.44, 9.76, 0.33], "O29": [11.92, 0.78, 7.49], "O30": [6.97, 8.13, 9.32], "O31": [4.5, 5.45, 10.89], "O32": [4.48, 1.74, 5.13], "O33": [2.77, 1.44, 0.52], "O34": [9.53, 3.14, 4.54], "O35": [11.97, 8.89, 2.26], "O36": [10.41, 8.49, 6.34], "O37": [2.8, 3.29, 2.46], "O38": [3.59, 2.59, 7.53], "O39": [2.21, 9.66, 9.34], "O40": [0.2, 4.15, 7.41], "O41": [1.77, 1.69, 9.85], "O42": [11.02, 6.5, 8.27], "O43": [6.56, 6.21, 3.85], "O44": [0.2, 0.73, 0.2], "O45": [4.75, 5.94, 8.18], "O46": [3.5, 8.15, 1.96], "O47": [9.35, 1.18, 7.39], "O48": [9.44, 8.17, 9.94], "O49": [12.16, 8.43, 10.85], "O50": [7.64, 8.42, 0.37], "O51": [4.57, 5.13, 5.78], "O52": [6.71, 3.13, 4.75], "O53": [9.6, 1.11, 2.65], "O54": [2.24, 4.91, 9.64], "O55": [4.41, 5.82, 2.05], "O56": [9.76, 5.34, 6.28], "O57": [11.77, 2.39, 3.24], "O58": [9.77, 10.25, 0.97], "O59": [2.67, 7.62, 7.2], "O60": [8.24, 7.52, 5.2], "O61": [10.84, 5.45, 0.23], "O62": [4.05, 9.81, 6.74], "O63": [7.81, 10.37, 10.43], "O64": [10.66, 1.94, 9.59], "O65": [0.79, 3.28, 0.23], "O66": [5.9, 7.36, 6.23], "O67": [2.18, 6.11, 0.66], "O68": [10.77, 6.39, 3.15], "O69": [6.58, 1.52, 6.77], "O70": [6.47, 0.42, 4.32], "O71": [4.89, 1.89, 2.09], "O72": [7.13, 4.95, 10.31], "O73": [6.96, 5.07, 7.14], "O74": [2.68, 8.84, 4.7], "O75": [7.47, 2.58, 9.24], "O76": [2.68, 0.6, 3.01], "O77": [1.42, 9.88, 6.72], "O78": [2.5, 3.5, 5.28], "O79": [9.9, 3.74, 2.1], "O80": [10.26, 10.76, 8.91], "O81": [7.21, 1.38, 1.05], "O82": [5.1, -0.34, 9.29], "O83": [2.03, 6.26, 3.23], "O84": [5.51, 2.39, 11.3], "O85": [0.24, 10.82, 4.57], "O86": [9.04, 3.42, 11.34], "O87": [2.29, 0.83, 6.03], "O88": [9.29, 4.47, 8.9], "O89": [9.38, 9.58, 4.1], "O90": [4.91, 8.66, 11.22], "Si91": [6.12, 2.6, 1.15], "Si92": [6.63, 7.56, 4.73], "Si93": [2.94, 5.83, 10.77], "Si94": [0.93, 11.26, 5.9], "Si95": [3.02, 6.6, 2.03], "Si96": [10.56, 0.88, 8.4], "Si97": [10.17, 2.49, 3.23], "Si98": [5.58, 5.83, 6.78], "Si99": [6.15, 1.7, 5.23], "Si100": [3.16, 2.26, 5.98], "Si101": [2.76, 8.93, 6.3], "Si102": [3.22, 1.8, 2.07], "Si103": [3.91, 9.25, 0.87], "Si104": [1.92, 8.78, 10.65], "Si105": [1.44, 1.59, 11.42], "Si106": [9.08, 8.95, 5.56], "Si107": [8.24, 3.81, 9.94], "Si108": [8.0, 8.72, 10.49], "Si109": [9.53, 4.71, 0.82], "P110": [11.24, 5.53, 6.93]}}, "gap_in_hse06_ev": 5.53, "gap_in_r2scan_ev": 4.51, "levels": [{"charges": "+1/0", "above_valence_edge_in_hse06_ev": 4.58, "below_conduction_edge_in_hse06_ev": 0.95, "above_valence_edge_in_r2scan_ev": 3.85, "notes_on_hse06": ["Here a carrier lies mainly on the film's atoms beyond the defect's first neighbours at charge 0, in a trap that the film has anyway or that the defect made."]}, {"charges": "0/−1", "above_valence_edge_in_hse06_ev": 4.2, "below_conduction_edge_in_hse06_ev": 1.33, "above_valence_edge_in_r2scan_ev": 3.6, "notes_on_hse06": ["Here a carrier lies mainly on the film's atoms beyond the defect's first neighbours at charge 0, in a trap that the film has anyway or that the defect made."]}, {"charges": "+1/−1", "above_valence_edge_in_hse06_ev": 4.39, "below_conduction_edge_in_hse06_ev": 1.14, "above_valence_edge_in_r2scan_ev": 3.72}], "vertical_levels": [{"from_charge": "−1", "to_charge": "0", "above_valence_edge_in_hse06_ev": 0.66, "below_conduction_edge_in_hse06_ev": 4.87}], "states_in_hse06": [{"charge": "+1", "unpaired_electrons": 0, "lowest_of_the_charges_tried_at_fermi_levels": "below 4.39 eV", "formation_energy_in_r2scan_ev": -1.23, "correction_included_in_hse06_ev": 0.13, "bonds_of_the_added_P": "O at 1.52, O at 1.53, O at 1.54, O at 1.56 Å", "unpaired_electrons_tried_in_either_method": [0], "starts": {"HSE06": 1, "r²SCAN": 8}, "largest_force_ev_per_angstrom": 0.021, "relaxed_positions_of_atoms_that_moved_over_0.15_angstrom": {"O26": [8.2, 9.41, 6.85], "O36": [10.54, 8.45, 6.26], "O89": [9.31, 9.79, 4.28]}}, {"charge": "0", "unpaired_electrons": 1, "carriers": "some trapped elsewhere in the film", "formation_energy_in_r2scan_ev": 2.62, "bonds_of_the_added_P": "O at 1.52, O at 1.53, O at 1.54, O at 1.56 Å", "atoms_with_most_spin": [{"atom": "La16", "spin": 0.26, "from_the_added_atom_angstrom": 6.6, "bonds": "O at 2.30, O at 2.44, O at 2.44, O at 2.53, O at 2.56, O at 2.63, O at 3.08 Å"}, {"atom": "La5", "spin": 0.22, "from_the_added_atom_angstrom": 6.5, "bonds": "O at 2.34, O at 2.35, O at 2.52, O at 2.60, O at 2.61, O at 2.65 Å"}, {"atom": "La7", "spin": 0.15, "from_the_added_atom_angstrom": 9.1, "bonds": "O at 2.26, O at 2.40, O at 2.43, O at 2.54, O at 2.57, O at 2.89, O at 2.89 Å"}], "other_minima": [{"uncorrected_energy_over_this_in_hse06_ev": 1.13, "unpaired_electrons": 1, "carriers": "on or beside the defect"}], "unpaired_electrons_tried_in_either_method": [1], "starts": {"HSE06": 3, "r²SCAN": 15}, "largest_force_ev_per_angstrom": 0.031, "relaxed_positions_of_atoms_that_moved_over_0.15_angstrom": {"La5": [5.15, 3.57, 9.43], "La7": [5.45, 0.07, 11.4], "La9": [8.52, 6.61, 8.24], "La15": [6.28, 6.38, 0.56], "La16": [3.13, 0.35, 8.55], "La17": [11.96, 11.25, 2.38], "O21": [4.89, 10.3, 1.52], "O22": [6.56, 3.99, 1.93], "O26": [8.14, 9.5, 6.77], "O28": [2.74, 9.78, 0.02], "O29": [11.83, 0.62, 7.53], "O30": [7.01, 8.02, 9.44], "O31": [4.44, 5.28, 10.87], "O39": [2.11, 9.62, 9.18], "O46": [3.31, 8.28, 2.02], "O55": [4.45, 5.98, 2.05], "O82": [5.16, -0.78, 9.33], "O84": [5.69, 2.46, 11.42], "O89": [9.25, 9.76, 4.2], "O90": [5.04, 8.09, 11.43], "Si91": [6.2, 2.59, 1.28], "Si103": [4.02, 9.12, 0.83], "Si104": [1.98, 8.75, 10.52]}}, {"charge": "−1", "unpaired_electrons": 0, "carriers": "on or beside the defect", "lowest_of_the_charges_tried_at_fermi_levels": "above 4.39 eV", "formation_energy_in_r2scan_ev": 6.22, "correction_included_in_hse06_ev": 0.04, "bonds_of_the_added_P": "O at 1.58, O at 1.60, O at 1.63 Å", "other_minima": [{"uncorrected_energy_over_this_in_hse06_ev": 0.67, "unpaired_electrons": 2, "carriers": "some trapped elsewhere in the film"}], "unpaired_electrons_tried_in_either_method": [0, 2], "starts": {"HSE06": 3, "r²SCAN": 32}, "largest_force_ev_per_angstrom": 0.047, "relaxed_positions_of_atoms_that_moved_over_0.15_angstrom": {"La1": [5.05, 4.24, 3.62], "La2": [4.51, 8.23, 9.02], "La3": [4.47, 10.32, 3.87], "La4": [0.48, 7.87, 4.07], "La5": [5.17, 3.74, 9.25], "La6": [7.95, 10.92, 7.77], "La7": [5.87, -0.33, 11.57], "La8": [0.88, 4.56, 1.69], "La9": [8.37, 6.46, 8.34], "La10": [9.65, 0.69, 11.75], "La11": [11.47, 8.63, 8.34], "La12": [2.37, 5.39, 6.34], "La13": [12.04, 3.88, 9.63], "La14": [10.27, 8.07, 0.82], "La15": [6.32, 6.41, 0.54], "La16": [3.09, 0.24, 8.7], "La17": [12.44, 11.47, 2.58], "La18": [9.35, 5.6, 3.79], "La20": [8.78, 10.6, 3.14], "O21": [4.48, 10.48, 1.48], "O22": [6.27, 4.09, 1.43], "O23": [2.52, 7.13, 10.28], "O24": [6.13, 8.68, 4.12], "O25": [8.65, 5.96, 1.27], "O26": [8.82, 8.64, 7.39], "O27": [-0.1, 5.76, 5.39], "O28": [2.2, 9.42, 0.43], "O29": [11.99, 1.33, 7.62], "O30": [6.84, 8.01, 9.48], "O32": [4.72, 1.18, 5.31], "O33": [2.38, 1.44, 0.86], "O34": [9.64, 3.29, 4.47], "O35": [11.2, 9.43, 2.78], "O36": [10.91, 8.63, 5.91], "O37": [2.96, 3.5, 2.43], "O38": [4.18, 2.2, 7.69], "O39": [2.2, 9.45, 9.4], "O40": [1.91, 4.37, 8.13], "O41": [1.73, 1.45, 10.01], "O42": [10.94, 6.35, 7.92], "O43": [7.07, 6.08, 3.94], "O44": [0.1, 0.36, 0.31], "O45": [4.57, 6.15, 7.91], "O46": [3.44, 8.42, 2.42], "O47": [9.4, 1.35, 7.54], "O48": [9.39, 7.95, 10.05], "O49": [11.98, 8.33, 10.8], "O51": [4.68, 5.7, 5.4], "O52": [6.7, 2.9, 4.71], "O53": [9.87, 1.25, 2.66], "O54": [1.96, 4.56, 11.01], "O55": [4.76, 6.21, 2.34], "O56": [9.35, 5.47, 6.26], "O57": [11.97, 2.68, 3.17], "O58": [9.33, 10.26, 0.99], "O59": [1.76, 7.76, 6.76], "O60": [8.6, 7.93, 4.75], "O61": [10.85, 5.44, -0.04], "O62": [3.83, 9.51, 6.97], "O63": [7.96, 10.29, 10.21], "O64": [10.63, 1.83, 9.82], "O65": [0.21, 2.92, 0.19], "O66": [6.58, 7.19, 6.34], "O67": [2.5, 6.49, 1.06], "O68": [11.15, 6.54, 2.65], "O69": [6.98, 1.13, 6.53], "O70": [6.64, 0.26, 3.98], "O72": [7.21, 4.99, 10.16], "O73": [6.59, 4.74, 7.25], "O74": [2.42, 9.36, 4.71], "O76": [2.84, 0.84, 3.27], "O77": [1.3, 10.29, 6.89], "O78": [3.35, 3.42, 5.38], "O79": [9.99, 3.89, 2.03], "O80": [10.44, 10.7, 8.59], "O81": [7.19, 1.56, 0.81], "O82": [4.99, -0.71, 9.56], "O83": [2.33, 6.26, 3.61], "O84": [5.28, 2.24, 11.1], "O85": [0.16, 11.54, 4.73], "O87": [2.39, 1.04, 6.27], "O88": [9.32, 4.27, 8.83], "O89": [8.87, 10.38, 5.52], "O90": [4.73, 8.23, 11.51], "Si91": [5.96, 2.64, 0.88], "Si92": [6.95, 7.48, 4.73], "Si93": [2.94, 5.78, 11.14], "Si94": [0.93, 11.7, 6.07], "Si95": [3.3, 6.79, 2.47], "Si96": [10.64, 0.98, 8.48], "Si97": [10.38, 2.7, 3.18], "Si99": [6.34, 1.38, 5.08], "Si100": [3.64, 2.09, 6.17], "Si101": [2.41, 9.16, 6.31], "Si102": [3.24, 1.94, 2.16], "Si103": [3.72, 9.17, 0.98], "Si104": [1.75, 8.56, 10.66], "Si105": [1.17, 1.35, 11.51], "Si106": [9.34, 8.9, 5.89], "Si109": [9.58, 4.77, 0.67], "P110": [10.89, 5.25, 6.75]}}]}